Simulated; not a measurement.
{"formula": "C22H16N2O", "space_group": "P1", "property": "spin–orbit splittings at the band edges", "method": {"name": "r²SCAN with spin–orbit coupling", "program": "dft", "known_error": "In our tests on 11 semiconductors with no atom heavier than tellurium, r²SCAN's split-off energies were typically 5% under the measured ones (in Carrier and Wei, arXiv:cond-mat/0403409), while its gaps are usually too narrow, and its spin splittings have had only one test against measurement (Sakano et al., arXiv:1205.3005)."}, "notes": ["The bands, and so the gap, were made self-consistent with spin–orbit coupling, with no atom moved.", "The remaining notes are on the crystal's structure and ground state.", "In a crystal of molecules, the gap in r²SCAN+rVV10 was typically 35 to 45% narrower than by G₀W₀ in our tests."], "values": {"r²SCAN_gap_without_the_coupling_eV": 2.72, "r²SCAN_gap_with_the_coupling_eV": 2.72, "valence_top_at": "Γ", "conduction_bottom_at": "Γ", "valence_spin_splitting_meV": 0, "valence_spin_splitting_coefficient_α_eV_Å": "under 0.05", "conduction_spin_splitting_meV": 0, "conduction_spin_splitting_coefficient_α_eV_Å": "under 0.05"}, "structure": {"cell": {"a": 5.17, "b": 9.035, "c": 9.251, "alpha": 115.36, "beta": 93.24, "gamma": 98.04}, "sites": [["C", "1a", 0, 0, 0], ["C", "1a", 0.0088, 0.902, 0.8344], ["C", "1a", 0.0717, 0.3999, 0.5934], ["C", "1a", 0.1092, 0.3042, 0.6754], ["C", "1a", 0.2005, 0.1372, 0.0861], ["C", "1a", 0.2211, 0.9389, 0.7621], ["C", "1a", 0.2087, 0.7438, 0.2836], ["C", "1a", 0.3038, 0.9141, 0.3469], ["C", "1a", 0.3537, 0.6424, 0.3188], ["C", "1a", 0.4104, 0.1759, 0.0134], ["C", "1a", 0.4204, 0.0748, 0.8518], ["C", "1a", 0.5433, 0.983, 0.4466], ["C", "1a", 0.5909, 0.7119, 0.4228], ["C", "1a", 0.634, 0.8016, 0.0012], ["C", "1a", 0.6526, 0.6883, 0.8302], ["C", "1a", 0.6849, 0.883, 0.4865], ["C", "1a", 0.7339, 0.5937, 0.453], ["C", "1a", 0.7929, 0.9496, 0.0778], ["C", "1a", 0.8042, 0.5472, 0.7975], ["C", "1a", 0.8373, 0.45, 0.8761], ["C", "1a", 0.9206, 0.5219, 0.6586], ["C", "1a", 0.9943, 0.3287, 0.8145], ["H", "1a", 0.029, 0.2535, 0.8761], ["H", "1a", 0.0222, 0.6904, 0.2059], ["H", "1a", 0.161, 0.3822, 0.4854], ["H", "1a", 0.192, 0.2125, 0.2134], ["H", "1a", 0.2315, 0.2099, 0.631], ["H", "1a", 0.2335, 0.8602, 0.6366], ["H", "1a", 0.1914, 0.9921, 0.317], ["H", "1a", 0.2822, 0.5093, 0.2678], ["H", "1a", 0.453, 0.6339, 0.7649], ["H", "1a", 0.5657, 0.2809, 0.0848], ["H", "1a", 0.4841, 0.7591, 0.059], ["H", "1a", 0.5853, 0.0999, 0.7935], ["H", "1a", 0.6206, 0.1154, 0.4949], ["H", "1a", 0.7443, 0.4675, 0.9831], ["H", "1a", 0.7743, 0.0337, 0.2011], ["H", "1a", 0.8697, 0.9385, 0.5655], ["O", "1a", 0.7423, 0.4556, 0.3462], ["N", "1a", 0.7893, 0.775, 0.743], ["N", "1a", 0.8611, 0.6428, 0.6067]], "relaxed_in": "r²SCAN+rVV10", "starting_structure": "a measured one from the Crystallography Open Database"}, "ground_state": {"method": "r²SCAN+rVV10", "program": "dft", "energy_above_hull_meV_per_atom": 227, "magnetic_order": "none"}, "notes_on_the_results": {"notes": ["Without the coupling, neither edge is a threefold level that lies clear of the other bands, so no split-off energy is given.", "Spins at the valence edge: the band's two branches lie within 1 meV of each other. Near Γ they have no splitting that is linear in k, or one with a coefficient under 0.05 eV Å.", "Spins at the conduction edge: the band's two branches lie within 1 meV of each other. Near Γ they have no splitting that is linear in k, or one with a coefficient under 0.05 eV Å.", "The remaining notes are on the crystal's structure and ground state.", "Its volume ends 6% smaller than in the measured structure from which it began. The calculation leaves out thermal and zero-point expansion."]}, "run_times": {"this_property": ["r²SCAN single point, 2 runs (41 atoms): 9 s (36 k-points) and 12 s (112 k-points) on 16 vCPUs (AMD EPYC).", "r²SCAN single point with band energies, 2 runs (41 atoms, 36 k-points): 10 s (bands at 7 k-points) and 22 s (bands at 112 k-points) on 16 vCPUs (AMD EPYC).", "r²SCAN+SOC single point with band energies (41 atoms, 36 k-points, with a search for the band edges over many further k-points): 83 s on 16 vCPUs (AMD EPYC).", "Together these used 36 vCPU-minutes."]}}